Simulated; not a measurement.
{"formula": "Ta8Co", "space_group": "I4/mmm", "property": "plasma frequency and Fermi velocity", "method": {"name": "r²SCAN", "program": "The DFT code and BoltzTraP2 26.3.1", "known_error": "In our tests on 28 metals, its plasma frequencies missed the measured ones by 13% in the median and were mostly too high, most of all in the magnets Fe and FeSn, at 1.7 and 2.6 times the measured."}, "notes": ["BoltzTraP2 interpolated the bands from 938 irreducible k-points. The sums over the Fermi surface are at 300 K, without spin–orbit coupling. The plasma frequency is Drude's, unscreened. All electrons are taken to have one mean free path λ, which isn't calculated. Correlations that make electrons heavier are left out.", "These are the figures of the magnetic order that is given, and can change much with that order.", "The remaining notes are on the crystal's structure and ground state.", "r²SCAN puts the magnetic metals Cr, Fe and Co too low in energy beside many of their compounds, so one that has been made can seem unstable, most of all where that element is among its competing phases.", "r²SCAN can give a metal moments that are too large, or that the real one lacks, and can choose the wrong order."], "caution": "The crystal's structure or ground state is in some doubt; see the notes after the results.", "structure": {"cell": {"a": 9.652, "c": 3.332}, "sites": [["Ta", "8h", 0.338, 0.338, 0], ["Ta", "8i", 0.3314, 0, 0], ["Co", "2a", 0, 0, 0]], "relaxed_in": "r²SCAN", "starting_structure": "a calculated one from the Alexandria database"}, "values": {"plasma_frequency_eV": 4.96, "rms_fermi_velocity_1e5_m_per_s": 4.35, "resistivity_times_mean_free_path_1e-16_ohm_m2": 9.5, "lowest_plasma_frequency_eV": 4.23, "highest_plasma_frequency_eV": 6.16, "resistivity_times_mean_free_path_along_best_axis_1e-16_ohm_m2": 5.91, "resistivity_times_mean_free_path_along_worst_axis_1e-16_ohm_m2": 13.6, "spin_polarisation_of_current_percent": -14}, "ground_state": {"method": "r²SCAN", "program": "dft", "energy_above_hull_meV_per_atom": 53, "magnetic_order": "ferrimagnetic", "kind_of_order_is_decided_in_this_method": false}, "notes_on_the_results": {"notes": ["The plasma frequency is 4.23 eV in the ab plane and 6.16 along c, with a root mean square of 4.96.", "The resistivity times λ is 13.6 × 10⁻¹⁶ Ω m² in the ab plane and 5.91 along c, with a harmonic mean of 9.50.", "The mean plasma frequency is 3.24 eV for the majority spin and 3.75 eV for the minority spin, which add in squares. In these sums the two spins have 0.46 and 0.40 states per eV and atom, with root-mean-square velocities of 3.89 and 4.84 × 10⁵ m/s. With one relaxation time, the current's spin polarisation is 14%, in favour of the minority spin.", "The remaining notes are on the crystal's structure and ground state.", "The magnetic order is undecided, since the lowest states are too close to rank with confidence.", "A non-collinear magnetic order, of which none was calculated, is likely to be lower."]}, "run_times": {"this_property": ["r²SCAN single point with band energies, 8 runs (9 atoms, 768 k-points, spin-polarised): from 19 s (bands at 78 k-points) to 36 s (bands at 469 k-points) on 16 vCPUs (AMD EPYC), summing to 3.5 min.", "BoltzTraP2, band interpolation and Boltzmann transport, 4 runs (9 atoms): from 9 s (20 bands, 78 irreducible k-points) to 20 s (22 bands, 938 irreducible k-points) on 4 vCPUs (AMD EPYC), summing to 55 s.", "Together these used 60 vCPU-minutes."]}}